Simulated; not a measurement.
{"formula": "MnRh2Ir", "space_group": "P4/mmm", "property": "Bader charges", "method": {"name": "r²SCAN, with Bader's analysis of the density", "program": "our DFT code", "known_error": "In our tests on over 100 crystals, our DFT code's and VASP's mean charges of an element differed by 0.01 e in the median, and by about 0.3 e at most, in perchlorates, where our DFT code's match a calculation with all the electrons."}, "notes": ["A Bader charge is not an oxidation state: in a salt it's usually smaller, and in an alloy it also counts how the atoms share the space.", "Our own script averages the atoms' charges, and gives any maximum of the density on a bond between two like atoms of a non-metal or metalloid to those atoms.", "Electrons between the atoms, as in an electride, count as an atom's unless the density has a maximum there.", "The values leave out spin–orbit coupling.", "The remaining notes are on the crystal's structure and ground state.", "r²SCAN can give a metal moments that are too large, or that the real one lacks, and can choose the wrong order."], "values": {"mean_charges_e": {"Mn": 0.96, "Rh": -0.22, "Ir": -0.53}, "mean_basin_volumes_Å3": {"Mn": 9.4, "Rh": 14.4, "Ir": 16.7}}, "structure": {"cell": {"a": 3.793, "c": 3.82}, "sites": [["Mn", "1a", 0, 0, 0], ["Rh", "2e", 0, 0.5, 0.5], ["Ir", "1c", 0.5, 0.5, 0]], "relaxed_in": "r²SCAN", "starting_structure": "a calculated one from the Alexandria database"}, "ground_state": {"method": "r²SCAN", "program": "our DFT code", "energy_above_hull_meV_per_atom": 20, "magnetic_order": "antiferromagnetic"}, "run_times": {"this_property": ["Our DFT code, r²SCAN single point with Bader charges (8 atoms, 1,960 k-points, spin-polarised): 29 s on 16 vCPUs (AMD EPYC)."]}}